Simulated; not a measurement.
{"formula": "SrLu2O4", "space_group": "Pnma", "property": "elastic stiffness", "method": {"name": "r²SCAN, from the stresses under strains of about 1% with the atoms relaxed, at 0 K", "program": "dft", "known_error": "In our tests of r²SCAN on semiconductors and insulators without moments, the bulk modulus was typically 6% from the measured one (167 crystals), and the shear modulus 4%, mostly too high (57)."}, "notes": ["The constants are the independent ones, in Voigt's notation, with x along a and y in the plane of a and b.", "The first three moduli are a polycrystal's, as Hill's means of Reuss's and Voigt's bounds, and they give the sound speeds and the Debye temperature. The hydrostatic bulk modulus is a single crystal's, in the limit of zero pressure. The minimum conductivity is Cahill's estimate of what vibrations alone would carry in the same solid fully disordered, at high temperature, and isn't the crystal's.", "An elastically stable crystal can still have unstable vibrations.", "The remaining notes are on the crystal's structure and ground state.", "The gap in r²SCAN is typically 20 to 30% too narrow, by our tests."], "caution": "The crystal's structure or ground state is in some doubt; see the notes after the results.", "values": {"bulk_modulus_GPa": 136, "shear_modulus_GPa": 77.7, "young_modulus_GPa": 196, "poisson_ratio": 0.26, "elastically_stable": true, "elastic_constants_GPa": {"C11": 206, "C12": 73.3, "C13": 75.1, "C22": 301, "C23": 90.8, "C33": 252, "C44": 79.9, "C55": 70.6, "C66": 68.5}, "density_g_per_cm3": 8.56, "hydrostatic_bulk_modulus_GPa": 134, "bulk_modulus_bounds_GPa": [134, 137], "shear_modulus_bounds_GPa": [76.9, 78.4], "universal_anisotropy_index": 0.13, "bulk_over_shear_modulus": 1.74, "young_moduli_along_x_y_z_GPa": [176, 256, 210], "linear_compressibilities_along_x_y_z_per_TPa": [3.36, 1.81, 2.32], "longitudinal_sound_speed_km_per_s": 5.29, "transverse_sound_speed_km_per_s": 3.01, "mean_sound_speed_km_per_s": 3.35, "debye_temperature_K": 415, "minimum_lattice_thermal_conductivity_W_per_m_K": 1.1}, "structure": {"cell": {"a": 9.965, "b": 3.331, "c": 11.73}, "sites": [["Sr", "4c", 0.2462, 0.25, 0.1508], ["Lu", "4c", 0.0739, 0.25, 0.3883], ["Lu", "4c", 0.0786, 0.25, 0.8912], ["O", "4c", 0.0757, 0.25, 0.5762], ["O", "4c", 0.2902, 0.25, 0.8306], ["O", "4c", 0.3776, 0.25, 0.521], ["O", "4c", 0.4816, 0.25, 0.2832]], "relaxed_in": "r²SCAN", "starting_structure": "a calculated one from the Open Quantum Materials Database"}, "ground_state": {"method": "r²SCAN", "program": "dft", "energy_above_hull_meV_per_atom": 0, "magnetic_order": "none"}, "notes_on_the_results": {"notes": ["The remaining notes are on the crystal's structure and ground state.", "Learned potentials relaxed some other structures of this formula and put them higher, and DFT didn't calculate them, so one may still be lower."]}, "run_times": {"this_property": ["r²SCAN relaxation in a fixed cell for the elastic constants, 7 runs (28 atoms, 60 k-points): from 21 s (3 steps) to 71 s (5 steps) on 16 vCPUs, summing to 4.8 min."]}}